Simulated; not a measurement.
{"film": "amorphous In–Ga–Zn oxide (In:Ga:Zn = 1:3:6)", "defect": "an oxygen vacancy", "series": "Oxygen vacancies in amorphous In–Ga–Zn oxide (In:Ga:Zn = 1:3:6), from site to site", "method": "Plane-wave PAW DFT in our DFT code, at the one k-point (¼, ¼, ¼) and at the film's own fixed lattice. r²SCAN found the structures, with the middle of a smooth cutoff at 330 eV in the searches and then at 540 eV. HSE06, DD-PBE0 and HISS are single points at those structures, at 510 eV. DD-PBE0 has 1/ε∞ = 0.288 of exact exchange, by the film's calculated ε∞, and HISS is a double range-separated hybrid. An even number of electrons was relaxed without spin, and then tested for a lower magnetic state in r²SCAN, but in the hybrids only at saddles with a narrow gap. \"HSE06, relaxed\" is no single point, but has each structure converged again in HSE06. At each charge DFT relaxed starting structures about the site, and for a full shell that stayed there a learned potential proposed more. The lowest form at the site was taken, which needn't be the lowest in the cell. Where hops were searched, it then settled, step by step, into any lower minimum that it reaches with its electrons kept, either over less than 0.2 eV or, if that minimum is no hop away, by a way no higher than its lowest hop. Values are for the settled form unless they say otherwise. A vacancy lies at that O site of the perfect film which is left over when all O are matched to those by the least movement, so it can move while trapped electrons stay on some of the same metals. An ionised one often settles at another site, and its main level then includes that move. Annealing, which wasn't done, would let an ionised one find lower sites and the glass close up further about it, and so raise its levels. A formation energy has the Fermi level at the conduction edge, counts O from ½O₂ and H from ½H₂ at rest, and has Kumagai and Oba's correction for a charge's images. A level (q/q′) is the Fermi level at which those charges tie. Levels are counted from the same method's conduction edge in the perfect cell, with its atoms at rest, so a negative one is in the gap and a positive one in the band. That edge is at Γ, from a 2×2×2 mesh. Electrons that spread over more than a quarter of the atoms are the band's, and give no value. Atoms' shares and charges, lengths and harmonic wavenumbers are r²SCAN's. A free energy adds the ideal gas and three modes for each atom that comes or goes, and no other change in the film's vibrations or edges. To see whether the glass itself had relaxed, each full shell's form was undone, with any missing O put back in the best of up to 25 holes. A form one hop away wasn't, and may include such a gain. It's the end of one of the lowest few hops, and others may end lower. In, Ga and Zn count as bonded to O within 2.65, 2.35 and 2.5 Å, and to H within 2.45, 2.2 and 2.25. A bond to O is broken or made if it passes that by 0.15 Å on both sides. Coordinates are in Å from the O, the vacant site, the H or the middle of two H.", "film's_making": "The film is modelled by 8 cubic, periodic and stoichiometric cells of 154 atoms, with no surface and no hydrogen of their own. A learned potential cooled each from a melt, at 10 K/ps from 1,900 to 700 K, at no pressure. r²SCAN relaxed the cells to zero pressure, though a cube keeps a shear stress of about 1 GPa, and aged them: it put a vacancy (neutral, and +2) or a proton at each O, or a hydride beside each metal atom, relaxed, undid that and relaxed again, and kept any form that was over 0.04 eV lower with no O–O or metal–metal bond. A wider search can still find lower ones. A sputtered or ALD film isn't made so, and its structure may differ.", "known_errors": "At 34 sites r²SCAN's search was repeated with twice the effort and another seed. Of their 60 forms, 49 kept their energy within 0.05 eV. Seven came out lower, by up to 0.4 eV (about 30% of r²SCAN's gap), and four higher, by up to 0.75. Forms in five compositions were relaxed again in cells eight times as large, in r²SCAN at the lower cutoff and with no new search. Some bare vacancies then gave their electrons to the band, and fell by 0.4 to 1.5 eV (30% of r²SCAN's gap or more), so the small cell can hold forms that a film wouldn't. They were all three neutral ones whose filled level lay within 0.3 eV of the conduction edge, three of 13 from there to 0.7, and seven of nine at +1 within 0.6, but none of 13 deeper forms. With electrons kept at the defect, 39 levels moved by 0.05 eV (root mean square; 4% of that gap), and 81 formation energies by 0.06, but 20 others, in which more than five atoms move over 0.5 Å, by 0.18 (15%). At the same structures, 16 r²SCAN levels differed in VASP by 0.04 eV, and 40 formation energies by 0.07 (root mean squares; 3 and 5% of the gap). From each method's conduction edge, 29 levels lay on average 0.57 eV higher in r²SCAN than in the RPA with G₀W₀'s edge, and 0.40 higher in HSE06 (19 and 14% of G₀W₀'s gap). DD-PBE0's and HISS's differed from the RPA's by 2 and 5% of it (root mean squares), though their gaps are 17% wider. Where the ionised vacancy barely stays at its site, how far it settles depends on the search. ", "lab_check": "We found no measured thermodynamic level or formation energy of this defect in an amorphous film, so those and their trends with composition are unchecked. In crystalline ZnO, each method makes the vacancy deep, with no stable +1 charge, as is observed. Its filled level's depth there was 32% (1.0 eV) less than its absorption peak's energy in HSE06, which misses our bar of 0.8 eV, and 9 to 11% less in DD-PBE0 and HISS. With no bar set, 53 neutral vacancies' filled levels in amorphous InGaZnO₄ were compared with the mean optical depths of states in two sorts of transistor, which were put down to vacancies only by comparison with DFT. On average HSE06's were 17 and 31% too shallow, DD-PBE0's 36 and 13% too deep, and HISS's within 15%. HSE06's gap of amorphous InGaZnO₄ is 21% under measured ones, and DD-PBE0's and HISS's are 8 to 9% over.", "cell": {"atoms": "In7 Ga21 Zn42 O84", "side_Å": 12.47, "film's_density_g/cm³": 5.44}, "site": "cell 4, site 91 (In2GaZn), an O that was chosen at random, apart from its cell's others", "that_O_in_the_perfect_film": {"its_metals_(and_how_many_O_each_has)": "Ga at 1.95 Å (5 O), Zn at 2.05 Å (4 O), In at 2.08 Å (6 O), In at 2.24 Å (6 O)", "Bader_charge_e": -1.28, "electron's_potential_energy_over_the_mean_at_O_eV": 0.03, "atoms_within_3.5_Å_xyz": "O 0.00 0.00 0.00; Ga 0.04 -0.49 -1.88; Zn 0.93 -1.74 0.55; In -2.04 0.15 0.41; In 0.96 1.86 0.79; O 1.73 -1.50 -1.25; O -1.75 0.26 -2.03; O -1.10 2.41 0.79; O -0.77 -2.44 1.15; O 0.78 0.93 2.69; O 2.92 0.84 0.63; O 1.11 0.55 -2.92; O -0.51 -2.27 -2.38; O -2.95 -1.63 -0.49; Zn 3.28 -0.41 -0.90; O 0.83 3.21 -0.86; Zn -1.55 -3.03 -0.69"}, "cell's_gap_eV": {"r²SCAN": 1.55, "HSE06": 2.72, "DD-PBE0": 3.8, "HISS": 3.62, "HSE06, relaxed": 2.79}, "calculated_static_permittivity_in_the_correction": 11.7, "charges": [{"charge": "+2", "starting_structures": "28", "film's_change": {"furthest_move": "O by 1.20 Å", "move_over_0.5_Å": "3 O and 1 Zn", "bonds_broken": "1 Ga–O and 3 Zn–O", "bonds_made": "1 In–O and 1 Zn–O"}, "atoms_within_3.5_Å_xyz": "O -1.18 0.49 -1.53; In -1.96 0.14 0.47; O -0.77 -1.27 1.38; Zn 0.87 -1.95 0.67; Ga 0.18 -0.58 -2.18; O 1.51 -1.36 -1.09; In 1.16 2.23 0.90; O -0.98 2.37 0.78; O 0.96 1.15 2.65; O 2.89 0.92 0.57; Zn 3.17 -0.35 -0.92; O 1.31 0.50 -3.06; O -2.92 -1.63 -0.61; Zn -1.56 -2.99 -0.91", "formation_energy_eV": {"r²SCAN": 2.56, "HSE06": 2.76, "DD-PBE0": 3.7, "HISS": 3.66, "HSE06, relaxed": 2.86}, "of_which_the_images'_correction_in_r²SCAN_eV": 0.46}, {"charge": "+1", "starting_structures": "3, of which 3 gave electrons to the conduction band", "no_form": "r²SCAN found none here, and the hybrids weren't tried."}, {"charge": "0", "starting_structures": "35, of which 24 gave electrons to the conduction band", "trapped_electrons": {"of_the_highest_filled_level": "In with 4 O has 25% (and gains 0.75 e), Zn with 3 O has 10% (and gains 0.22 e)", "closest_of_those_metals": "In–Zn at 2.97 Å, against 3.51 in the perfect film"}, "film's_change": {"furthest_move": "O by 0.45 Å", "bonds_broken": "1 Zn–O"}, "atoms_within_3.5_Å_xyz": "Zn 0.67 -1.48 0.69; In -1.77 0.19 0.37; O 1.47 -1.32 -1.09; Ga 0.10 -0.57 -2.20; O -1.47 0.35 -1.90; In 1.16 2.15 0.87; O -0.92 2.53 0.79; O -0.89 -2.45 1.23; O 0.96 1.08 2.65; O 2.96 0.92 0.59; O 1.23 0.52 -3.05; Zn 3.19 -0.37 -0.91; O -2.94 -1.62 -0.60; O 2.29 -2.02 1.61; O -0.50 -2.31 -2.55; O 0.91 3.22 -0.94; Zn -1.55 -3.03 -0.73", "trapped_electrons'_Kohn–Sham_level_eV": {"r²SCAN": -0.24, "HSE06": -0.72, "DD-PBE0": -1.59, "HISS": -1.06, "HSE06, relaxed": -0.98}, "formation_energy_eV": {"r²SCAN": 3.7, "HSE06": 3.41, "DD-PBE0": 3.5, "HISS": 3.84, "HSE06, relaxed": 3.42}}], "level_(+2/0)_from_the_conduction_edge_eV": {"r²SCAN": 0.57, "HSE06": 0.32, "DD-PBE0": -0.1, "HISS": 0.09, "HSE06, relaxed": 0.28}, "stable_charge_at_the_conduction_edge,_before_any_hop": {"r²SCAN": "+2", "HSE06": "+2", "DD-PBE0": "0", "HISS": "+2", "HSE06, relaxed": "+2"}, "those_methods_agree_on_it": false, "notes": ["At charge +2, the film doesn't go back once the defect is undone, but in r²SCAN stays 0.17 eV over where it began.", "At charge 0, in r²SCAN, the highest filled level lies over the conduction edge or within 0.3 eV of it, so in a larger cell the band may take its electrons.", "At charge 0, r²SCAN's search found a way under 0.2 eV high on which it gives electrons to the conduction band."], "note_on_the_runs": "A run of rough relaxations has up to four, with the time of all and the steps of the longest.", "run_times": ["rough r²SCAN relaxations of a search, in our DFT code, 28 runs (153 to 154 atoms): 46 to 514 s each on 8 vCPUs (AMD EPYC).", "relaxations with a learned potential, and not DFT, 2 runs (153 atoms): 6 s each on one shared H100.", "r²SCAN relaxation and single point, in our DFT code, 3 runs (153 to 154 atoms): 163 to 232 s each on 8 vCPUs (AMD EPYC).", "single points in HSE06, DD-PBE0, HISS, with the search for lower states, in our DFT code, 3 runs (153 to 154 atoms): 35 to 54 s each on one H200.", "HSE06 relaxation and single point, in our DFT code, 3 runs (153 to 154 atoms): 21 to 29 s each on one H200.", "the molecule O₂ in each method, in our DFT code (2 atoms): 270 s on 8 vCPUs (AMD EPYC).", "r²SCAN force constants by finite differences, in our DFT code (154 atoms): 220 s on 8 vCPUs (AMD EPYC).", "r²SCAN relaxation and single point, in our DFT code (154 atoms): 20 s on one H200.", "single points in r²SCAN, HSE06, DD-PBE0, HISS, with the search for lower states, in our DFT code (154 atoms): 100 s on one H200.", "single points in HSE06, with the search for lower states, in our DFT code (154 atoms): 30 s on one H200."]}